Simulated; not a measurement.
{"formula": "Zr4Co3In16", "space_group": "P4/mmm", "property": "optical response and colour of a metal", "method": {"name": "r²SCAN", "program": "dft", "known_error": "In our tests on 21 metals, its reflectance near 633 nm missed the measured one by 4 percentage points in the median, but by 19 to 28 in copper, TiN and AuAl₂, and in an earlier test by 38 in VN."}, "notes": ["The spectrum is that of independent particles, without local fields or spin–orbit coupling. The free electrons' damping isn't calculated, but taken as 0.1 eV. The transitions between bands are smeared by 0.1 eV, and their lifetimes, which would smooth peaks and dips, are left out.", "A reflectance is a flat surface's at normal incidence, and the colour is that of its mirror reflection in daylight. They and ε are means over polarisations. The film is free-standing and has that mean ε, and the sunlight is AM1.5G. The sphere is far smaller than the wavelength, and a value for a range is a mean over photon energy. The dip is the lowest clear local minimum from 390 to 750 nm, and its place is only rough.", "The lowest plasmon is taken as the first energy at which ε₁ rises through zero with an ε₂ under 2, or under 5 if that zero is sharp. The strongest peak of energy loss can lie far higher. Over 8 eV ε₁ often grazes zero, so the plasmon can be many eV wide, and another zero could have counted. Its energy hasn't been tested against measurement.", "The remaining notes are on the crystal's structure and ground state.", "r²SCAN puts the magnetic metals Cr, Fe and Co too low in energy beside many of their compounds, so one that has been made can seem unstable, most of all where that element is among its competing phases."], "values": {"unscreened_plasma_energy_of_free_electrons_eV": 3.02, "least_unscreened_plasma_energy_over_polarisations_eV": 2.39, "polarisation_of_plasmon_and_onset": "across c", "lowest_plasmon_eV": 12.89, "interband_onset_eV": null, "reflectance_percent": {"450 nm": 54, "550 nm": 52, "633 nm": 52, "650 nm": 53}, "permittivity_at_633_nm": {"ε1": 4.1, "ε2": 22}, "dip_in_reflectance": {"wavelength_nm": 560, "reflectance_percent": 52}, "interband_ε2": {"0.5 eV": 53, "0.75 eV": 45, "1 eV": 34, "1.25 eV": 30, "1.5 eV": 28, "2 eV": 22, "3 eV": 20, "5 eV": 11}, "colour_CIELAB": {"L*": 77, "a*": 1, "b*": -2, "C*": 2}, "sunlight_absorbed_by_an_opaque_piece_percent": 43, "daylight_through_a_10_nm_film_percent": 20, "width_of_hyperbolic_range_eV": 0.0, "absorption_of_a_small_sphere_in_water_um2_per_um3": {"400 to 700 nm": 11, "700 to 1350 nm": 4.7}, "mean_interband_ε2_from_800_to_2500_nm": 37}, "structure": {"cell": {"a": 6.386, "c": 11.832}, "sites": [["Zr", "4i", 0, 0.5, 0.1963], ["Co", "1a", 0, 0, 0], ["Co", "2e", 0, 0.5, 0.5], ["In", "2g", 0, 0, 0.2088], ["In", "2h", 0.5, 0.5, 0.1958], ["In", "4j", 0.2707, 0.2707, 0], ["In", "8r", 0.2516, 0.2516, 0.3791]], "relaxed_in": "r²SCAN", "starting_structure": "a guess, made by putting other elements into a known structure and scaling its cell"}, "ground_state": {"method": "r²SCAN", "program": "dft", "energy_above_hull_meV_per_atom": 124, "magnetic_order": "none"}, "notes_on_the_results": {"notes": ["The free electrons' plasma energy is 3.02 eV (3.3 across c and 2.4 along c). The plasmon is given for light polarised across c, where the crystal conducts best. That polarisation's ε₁ first rises through zero at 1.15 eV, but with an ε₂ of 26 that is too damped to count as a plasmon. The lowest zero that is sharp, or has little loss, is the plasmon at 12.89 eV.", "For light polarised across c, the ε₂ of the transitions between bands is already over 1 at 0.3 eV, the lowest energy that is looked at, so no onset is given. A clear window, in which it stays under 1 just above the plasmon, is looked for only where the plasmon lies under 5 eV.", "At 633 nm, depending on the polarisation, it reflects 49% across c and 57% along c, a contrast of 8 points.", "The absorption of a small sphere of it in water has no strong, clear peak between 0.5 and 5 eV, but rises to 45 μm² per μm³ by 5 eV. The sphere's plasmon needs ε₁ near −3.5 and a small ε₂.", "From 0.39 eV to 1.15 eV, ε₁ is negative for one polarisation and positive for another, and that is the widest of several such stretches. But to count as hyperbolic it has to be larger in size than ε₂ in both, and no such range is 0.05 eV wide. Within that stretch it comes nearest at 0.45 eV, where ε is −22 + 74i across c and 13 + 45i along c."]}, "run_times": {"this_property": ["r²SCAN single point with independent-particle optics (23 atoms, 128 k-points, 327 bands, k·p interpolation between the k-points): 12 min on 4 vCPUs (Intel Xeon)."]}}